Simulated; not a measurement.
{"film": "amorphous In–Ga oxide (In:Ga = 2:1)", "defect": "an oxygen vacancy", "method": "Plane-wave PAW DFT in VASP 6.6.1, with the potentials In_d, Ga_d_GW, Zn, O and H, at 450 eV, in a periodic amorphous cell of about 72 metal atoms, made self-consistent at the one k-point (¼, ¼, ¼). Each run begins with a rough one in PBEsol, which in a charged cell gives a BRMIX warning, as it starts from neutral atoms. Every run is a single point at a structure that r²SCAN relaxed in our DFT code, in a cell that a learned potential had quenched. A defect's structure is a minimum from a search about one site. It needn't be the lowest there, nor its charge the stable one. The cell has one defect for about 100 O, and a uniform background cancels any charge. Its O are matched to the perfect film's by the least movement, which also names any vacant site, and a distance from the defect is from the nearest of that site and its H. r²SCAN and LAK are meta-GGAs, and HSE06 is a screened hybrid. A quadrupole coupling, as NMR sees it, is C_Q = eQV_zz/h, where V_zz is the largest principal value in size of the electric field gradient at the nucleus, with the atoms at rest and no spin. η is that tensor's asymmetry, from 0 to 1, and near 1 the sign of C_Q means little. Q is 2.85783 for ²H, −25.58 for ¹⁷O, 772 for ¹¹⁵In, 107 for ⁷¹Ga and 122 for ⁶⁷Zn, in mb (Pyykkö, Mol. Phys. 116, 1328, 2018), the last good to 8%. The cores are frozen, so their polarisation is left out. The atoms described are any H, any hydroxyl's O, the nearest metal to any H on metal and, where electrons are trapped, the nearby metal or pair of metals whose spheres gain most s electrons in r²SCAN. Beside an H, those must also match the metals that hold the electrons in our DFT code. If that leaves no O or no metal, the most changed one is added, which is that within 4 Å whose 1s level the defect moves most, up or down. In, Ga and Zn count as bonded to O within 2.65, 2.35 and 2.5 Å, and to H within 2.45, 2.2 and 2.25, and H to O within 1.3.", "film's_making": "The film is modelled by 8 cubic, periodic and stoichiometric cells of 180 atoms, with no surface and no hydrogen of their own. A learned potential cooled each from a melt, at 10 K/ps from 1,900 to 700 K, at no pressure. r²SCAN relaxed the cells to zero pressure, though a cube keeps a shear stress of about 1 GPa, and aged them: it put a vacancy (neutral, and +2) or a proton at each O, or a hydride beside each metal atom, relaxed, undid that and relaxed again, and kept any form that was over 0.04 eV lower with no O–O or metal–metal bond. A wider search can still find lower ones. A sputtered or ALD film isn't made so, and its structure may differ.", "known_errors": "Against PySCF's r²SCAN with all electrons in 11 small molecules, the gradients at In, Ga and Zn were on average 10 to 12% too small with the usual potentials, and 2 to 4% with semicore ones, which free the next s and p shells. With either they were about 4% too small at O, and 3% too large at H. In four cells of amorphous InGaZnO₄, semicore potentials raised In's by 10%, Ga's by 9% and Zn's by 4%. No value here is corrected for that. In five defects' cells with the usual potentials, a cutoff of 600 eV or four k-points moved an element's in r²SCAN by under 1% on average. No larger cell was tried, and no second code has repeated a film.", "lab_check": "Against seven measured couplings of Zn, Ga and O in crystalline oxides and hydroxides, r²SCAN's median miss was 20%, which misses our bar of 15%, LAK's 20% and HSE06's 18%. r²SCAN's were 20 to 26% too small at three Ga, 43% at the one Zn, and up to 17% too large at three O. With semicore potentials, which we tried afterwards, its median miss was 18%. We found none at In or H, or in a film.", "series": "Quadrupole couplings: oxygen vacancies in amorphous In–Ga oxide (In:Ga = 2:1)", "cell": {"name": "cell 5, site 170", "atoms_with_no_defect": "In48 Ga24 O108", "side_Å": 13.2, "film's_density_g/cm³": 6.44}, "charge": "0", "metals_about_the_vacant_site_in_the_perfect_film": "InGa2", "atoms_within_4_Å_of_the_defect_or_described_below,_by_their_numbers_in_this_cell,_xyz_in_Å": "the vacant site: 0.00 0.00 0.00; In 9: 1.31 -0.71 0.14; Ga 68: -1.37 -0.60 1.11; O 95: -2.69 0.41 0.12; O 109: -1.66 -2.19 0.06; O 81: -0.36 3.03 0.34; O 113: 2.74 0.31 1.38; O 91: 1.06 -0.29 -2.90; O 163: -0.82 2.11 -2.17; In 21: -2.16 2.31 -0.55; Ga 70: -0.59 0.55 -3.11; O 103: 1.36 -2.96 -0.39; O 129: -1.86 0.54 2.69; O 112: 2.24 2.12 -1.22; Ga 50: -1.71 -2.35 -1.74; O 119: -1.78 -0.77 -2.79; O 149: 3.22 -0.59 -1.07; O 138: 0.86 0.10 3.57; O 88: -2.01 -1.94 2.53; Ga 60: 2.17 1.28 2.84; In 0: 0.70 3.57 -1.35; O 126: 2.12 -2.36 2.24", "about_this_form": ["The film doesn't go back once this defect is undone, so its changes include a lasting rearrangement."], "nuclei": [{"nucleus": "¹⁷O of atom 119", "is": "the most changed O within 4 Å", "neighbours_(and_how_many_O_each_metal_has)": "Ga at 1.81 Å (4 O), Ga at 1.90 Å (4 O), In at 2.13 Å (6 O)", "from_the_defect_Å": 3.4, "in_the_perfect_film": "Ga at 1.82 Å (4 O), Ga at 1.94 Å (5 O), In at 2.16 Å (6 O)", "moved_from_there_Å": 0.3, "in_the_perfect_film_in_r²SCAN": {"C_Q_MHz": 5.57, "η": 0.78}, "C_Q_MHz": {"r²SCAN": 5.38, "LAK": 5.04, "HSE06": 5.58}, "η": {"r²SCAN": 0.64, "LAK": 0.65, "HSE06": 0.65}}, {"nucleus": "¹¹⁵In of atom 9", "is": "a metal with a share of the trapped electrons", "neighbours": "O at 2.15, 2.26 and 2.31 Å; nearest metal Ga at 2.86 Å", "from_the_defect_Å": 1.5, "in_the_perfect_film": "O at 2.06, 2.09, 2.13, 2.15 and 2.42 Å; nearest metal Ga at 3.07 Å", "moved_from_there_Å": 0.55, "s_electrons_gained_in_r²SCAN": 0.18, "in_the_perfect_film_in_r²SCAN": {"C_Q_MHz": 260, "η": 0.46}, "C_Q_MHz": {"r²SCAN": 370, "LAK": 371, "HSE06": 387}, "η": {"r²SCAN": 0.86, "LAK": 0.9, "HSE06": 0.89}}, {"nucleus": "⁷¹Ga of atom 68", "is": "a metal with a share of the trapped electrons", "neighbours": "O at 1.93, 1.93, 2.01 and 2.05 Å; nearest metal In at 2.86 Å", "from_the_defect_Å": 1.86, "in_the_perfect_film": "O at 1.88, 1.89, 1.92, 1.97 and 2.10 Å; nearest metal Ga at 3.16 Å", "moved_from_there_Å": 0.19, "s_electrons_gained_in_r²SCAN": 0.06, "in_the_perfect_film_in_r²SCAN": {"C_Q_MHz": -16.4, "η": 0.63}, "C_Q_MHz": {"r²SCAN": -12.0, "LAK": -11.3, "HSE06": -12.4}, "η": {"r²SCAN": 0.52, "LAK": 0.56, "HSE06": 0.51}}], "other_atoms_within_4_Å": {"columns": "the atom (and its neighbours), its distance from the defect in Å, C_Q in MHz in the perfect film in r²SCAN, the same here in r²SCAN, LAK and HSE06, and η here in r²SCAN", "rows": ["O 95 (In2Ga, was In3Ga) 2.72 4.54 5.29 4.98 5.48 0.21", "O 109 (InGa2) 2.75 -4.17 -4.41 -4.24 -4.59 0.95", "O 81 (In3) 3.07 5.62 4.41 4.00 4.68 0.22", "O 113 (In2Ga) 3.08 4.69 4.62 4.31 4.80 0.63", "O 91 (In2Ga) 3.10 4.45 4.13 3.89 4.35 0.67", "O 163 (In3Ga, was In2Ga) 3.13 3.33 2.54 2.41 2.57 0.78", "In 21 (5 O) 3.21 -149 -204 -203 -214 0.27", "Ga 70 (4 O) 3.21 14.0 17.0 17.0 17.7 0.82", "O 103 (In2Ga) 3.28 5.40 5.21 4.90 5.45 0.14", "O 129 (In2Ga2) 3.31 3.01 -2.50 -2.38 -2.45 0.87", "O 112 (In3) 3.32 5.44 5.28 4.91 5.55 0.34", "Ga 50 (4 O, was 5 O) 3.38 14.9 -19.0 -19.1 -19.8 0.99", "O 149 (In4) 3.44 -1.41 0.80 0.73 0.85 0.61", "O 138 (InGa2) 3.67 4.21 5.04 4.72 5.25 0.82", "O 88 (In2Ga2) 3.77 1.57 -0.96 -0.87 -1.03 0.76", "Ga 60 (5 O) 3.79 13.5 14.2 14.2 14.7 0.51", "In 0 (6 O) 3.88 322 333 329 347 0.30", "O 126 (InGa2, was In2Ga2) 3.88 2.43 4.55 4.31 4.71 0.39"]}, "run_times": ["r²SCAN ground state, with core levels and field gradients, in VASP, 2 runs (179 to 180 atoms): 543 to 672 s each on 16 vCPUs (AMD EPYC, Intel Xeon).", "LAK ground state, with core levels and field gradients, in VASP (179 atoms): 1,166 s on 16 vCPUs (AMD EPYC).", "HSE06 ground state, with core levels and field gradients, in VASP (179 atoms): 2,596 s on 16 vCPUs (Intel Xeon)."]}